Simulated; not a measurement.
{"formula": "C14H14MnN10", "space_group": "P2_1/c", "property": "band gap", "method": {"name": "HSE06, without phonons or spin–orbit coupling", "program": "dft", "known_error": "We have no test on such magnets, and in our tests on 44 magnetic insulators of 3d metals HSE06 missed the measured gap by 0.7 eV on average."}, "notes": ["Coordinates of k are in the reciprocal axes of the conventional cell.", "The remaining notes are on the crystal's structure and ground state.", "r²SCAN makes azides too stable beside N₂. So an azide can seem stable though the real one would release energy by giving off N₂.", "r²SCAN+rVV10 can choose the wrong magnetic order, or give one to a crystal that really has none."], "caution": "The crystal's structure or ground state is in some doubt; see the notes after the results.", "values": {"band_gap_eV": 1.92, "gap_type": "direct", "valence_top_at": "zone-boundary point k = (0.5, 0, 0)", "conduction_bottom_at": "zone-boundary point k = (0.5, 0, 0)", "least_direct_gap_eV": 1.92}, "structure": {"cell": {"a": 12.045, "b": 8.466, "c": 7.835, "beta": 101.79}, "sites": [["Mn", "2a", 0, 0, 0], ["C", "4e", 0.1325, 0.1781, 0.5375], ["C", "4e", 0.2095, 0.0654, 0.6166], ["C", "4e", 0.2443, 0.1198, 0.1709], ["C", "4e", 0.3079, 0.1135, 0.7317], ["C", "4e", 0.3254, 0.2235, 0.2552], ["C", "4e", 0.3732, 0.6733, 0.2802], ["C", "4e", 0.388, 0.5026, 0.328], ["N", "4e", 0.0502, 0.5949, 0.758], ["N", "4e", 0.0806, 0.7126, 0.8313], ["N", "4e", 0.1115, 0.6722, 0.4112], ["N", "4e", 0.1475, 0.167, 0.0656], ["N", "4e", 0.4645, 0.055, 0.9534], ["H", "4e", 0.0555, 0.1421, 0.4486], ["H", "4e", 0.1905, 0.5583, 0.0916], ["H", "4e", 0.2548, -0.0069, 0.1875], ["H", "4e", 0.2943, 0.7158, 0.3134], ["H", "4e", 0.3649, 0.6901, 0.1399], ["H", "4e", 0.4015, 0.1803, 0.3406], ["H", "4e", 0.4442, 0.7423, 0.3498]], "relaxed_in": "r²SCAN+rVV10", "starting_structure": "a measured one from the Crystallography Open Database"}, "ground_state": {"method": "r²SCAN+rVV10", "program": "dft", "energy_above_hull_meV_per_atom": 280, "band_gap_eV": 0.76, "magnetic_order": "antiferromagnetic"}, "notes_on_the_results": {"notes": ["The valence bands are as high at Γ, to within 0.01 eV.", "The remaining notes are on the crystal's structure and ground state.", "Its volume ends 8% smaller than in the measured structure from which it began."]}, "run_times": {"this_property": ["HSE06 single point with band energies (78 atoms, 12 k-points, bands at 6 k-points, spin-polarised): 84 s on 32 vCPUs (AMD EPYC)."]}}